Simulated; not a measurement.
{"material": "Hf0.5Zr0.5O2 with uncompensated vacancies on 1.56% of the O sites, as a (001) film at -2% biaxial strain", "series": ["Hf0.5Zr0.5O2 with n uncompensated anion vacancies, in a cell of 32 formula units, as a (001) film at -2% strain: the number n changes", "Hf0.5Zr0.5O2 with 1 uncompensated anion vacancy, in a cell of 32 formula units, as a (001) film: the strain changes", "Fluorite oxides with 1 uncompensated anion vacancy, in a cell of 32 formula units, as a (001) film at -2% strain: the host changes"], "method": "Plane-wave PAW DFT in our DFT code, with static nuclei, in a neutral periodic cell of 32 formula units, Hf16Zr16O63. Structures were searched with the learned potential PET-MAD, which also proposed the steps, and relaxed on r²SCAN+rVV10's forces at the k-point (¼, ¼, ¼). Values in r²SCAN, PBEsol and LDA are each relaxed again in that functional, on its own lattice, and HSE06's are single points on the r²SCAN+rVV10 structures. Energies, gaps and charges are taken on four k-points that include Γ, after a search for lower electronic states, which also tries spin in the main method, and in the others if the gap is narrow. A gap is between the last filled and the first empty level there, a defect's included. The smooth cutoff is centred at 570 eV, or 510 eV in HSE06. The film is a bulk cell with no surfaces, whose plane is held at this strain from the same composition's stress-free polar phase (positive is tensile). It can stretch and shear out of that plane. The polar phase's long axis is a, its polar and spacer layers alternate along b, and its polar axis is c. Space groups are those of the pure oxides. The starting state was tested for a plateau by relaxing its atoms further, towards 0.001 eV/Å, and then its cell if they moved, and any fall of over 0.5 meV per formula unit was kept. The reversed states and any minimum on a route weren't tested so. The cations are in one fixed quasi-random arrangement. Coordinations are Hoppe's effective ones, with their weighted bond lengths. The dopants' and vacancies' sites aren't searched again in the reversed state, so it can differ in energy. Uniform reversal is a climbing elastic band on which the rows of anions along c are held in step, as is the ions' net shift along a and b. The atoms are otherwise free. A barrier is its top over the starting state. That top wasn't tested for a second unstable direction, so a lower way may lie beside it. The polarisation is half the charge that a reversal moves along c, by Berry phases. Those phases, and the images' and the reversed state's energies, are at (¼, ¼, ¼). The steepest slope is the field along c at which the band's own path would run downhill throughout. Nothing is relaxed in a field, so it only estimates the intrinsic coercive field. Real films switch by nuclei and moving walls, at lower fields. The free path holds no atoms, and its barrier depends on the cell's size. It was searched with PET-MAD, on which its way between the saddles rests. The other methods have only the saddle that is highest in the main one. PET-MAD would relax an uncompensated vacancy as a charged one, so it searched with those filled, and DFT refined the summits with them empty. So a path that begins at such a vacancy wasn't looked for.", "known_errors": ["The checks against measurements give mean differences, for r²SCAN+rVV10 unless another method is named. Our marks were set beforehand. A value's is in brackets, and changes between compositions or stresses have to be within 50% of their size, with 80% going the right way.", "The polarisation by the tetragonal route, against spontaneous ones inferred from Y-doped HfO2 films: 12% off on 3 values (mark 20%). This met our marks.", "That polarisation, against √3 times the remanent one of (111) HfO2 films with Ce, Y or Zr: 2.1 times as large on 5 values (mark 20%); the changes are 46% off; 2 of 2 go the right way. This missed our marks. A remanent value counts only the part of a film that is polar and switches.", "The steepest slope of a uniform reversal's energy against its polarisation, on the route where it's least, against the coercive fields along c of (111) HfO2 films with Ce, Y or Zr: 7.7 times as large on 5 values (mark 50%). This missed our marks. Films switch by nuclei and moving walls.", "Barriers have no measured values. Other dopants weren't checked, nor the effects of vacancies or strain.", "VASP's r²SCAN+rVV10 differs by 4% on 22 barriers (of 74 meV per formula unit on average).", "In undoped crystals, on 24 barriers (of 106 meV per formula unit on average), the differences from the RPA are 5% for r²SCAN+rVV10, 7% for r²SCAN, 5% for PBEsol, 9% for LDA and 12% for HSE06.", "The free path is searched twice, the second time harder, and the lower sound one is kept. ", "Our DFT code warns that the Berry phases' mesh is coarse, but 2×2×4 k-points changed 15 polarisations by 0.3% at most.", "Another quasi-random arrangement of the dopants changed 48 uniform barriers by 11% on average, and 37 meV per formula unit at most."], "doubts": ["Some of these results are doubtful; see the notes after them."], "starting_state": {"r²SCAN+rVV10": {"a_b_c_A": [5.144, 4.939, 5.124], "angles_deg": [89.9, 90.1, 90.0], "volume_per_cation_site_A3": 32.55, "by_element": {"Hf": {"coordination": 6.8, "bond_A": 2.117, "bader_charge_e": 2.72}, "Zr": {"coordination": 6.5, "bond_A": 2.126, "bader_charge_e": 2.61}, "O": {"coordination": 3.4, "bond_A": 2.119, "bader_charge_e": -1.35}}, "mean_anion_shifts_from_fluorite_A": {"tetragonal_along_a": 0.348, "polar_along_c": 0.309, "antipolar_along_c": 0.306}, "mean_stress_in_the_plane_GPa": -10.1}, "gap_eV": {"r²SCAN+rVV10": 1.84, "HSE06": 2.49}}, "uniform_reversal": {"by the tetragonal structure": {"motion": "The threefold oxygens go back through their fluorite sites, and the same layers end polar.", "barrier_meV_per_formula_unit": {"r²SCAN+rVV10": 63.1, "r²SCAN": 61.9, "PBEsol": 58.7, "LDA": 54.6, "HSE06": 57.6}, "polarisation_uC_per_cm2": {"r²SCAN+rVV10": 60.9, "r²SCAN": 59.3, "PBEsol": 61.2, "LDA": 62.8}, "steepest_slope_as_a_field_there_and_back_MV_per_cm": {"r²SCAN+rVV10": [15.2, 15.0], "r²SCAN": [14.9, 14.7], "PBEsol": [14.2, 14.4], "LDA": [14.3, 14.2]}, "reversed_state's_energy_meV_per_formula_unit": {"r²SCAN+rVV10": -0.1, "r²SCAN": -0.1, "PBEsol": -0.2, "LDA": -0.2}, "r²SCAN+rVV10": {"tetragonal_minimum": "yes", "anions'_mean_travel_against_the_cations_A": 0.618, "effective_charge_of_an_anion_over_that_travel_e": -2.03, "images": {"charge_switched_uC_per_cm2": [0.0, 7.2, 14.8, 23.2, 32.8, 44.9, 60.9, 76.9, 88.6, 98.3, 106.9, 114.7, 121.8], "energy_meV_per_formula_unit": [0.0, 8.7, 30.6, 53.4, 63.1, 54.0, 43.3, 54.0, 62.7, 53.2, 30.5, 8.2, -0.1], "largest_force_left_eV_per_A": 0.07}}, "top": {"r²SCAN+rVV10": {"a_b_c_A": [5.144, 4.939, 5.133], "angles_deg": [89.7, 90.2, 90.0], "volume_per_cation_site_A3": 32.6, "by_element": {"Hf": {"coordination": 6.5, "bond_A": 2.112, "bader_charge_e": 2.73}, "Zr": {"coordination": 6.4, "bond_A": 2.127, "bader_charge_e": 2.62}, "O": {"coordination": 3.3, "bond_A": 2.119, "bader_charge_e": -1.36}}, "mean_anion_shifts_from_fluorite_A": {"tetragonal_along_a": 0.279, "polar_along_c": 0.131, "antipolar_along_c": 0.094}, "mean_stress_in_the_plane_GPa": -10.2}, "gap_eV": {"r²SCAN+rVV10": 1.66, "HSE06": 2.32}}}, "with the layers changing roles": {"motion": "The spacer layers turn polar as the polar ones turn into spacers. Halfway is the Pbcn structure, or the tetragonal one where the antipolar shift vanishes.", "barrier_meV_per_formula_unit": {"r²SCAN+rVV10": 63.1, "r²SCAN": 62.1, "PBEsol": 58.7, "LDA": 54.6, "HSE06": 57.7}, "polarisation_uC_per_cm2": {"r²SCAN+rVV10": 60.5, "r²SCAN": 58.9, "PBEsol": 60.9, "LDA": 62.4}, "steepest_slope_as_a_field_there_and_back_MV_per_cm": {"r²SCAN+rVV10": [15.1, 13.3], "r²SCAN": [14.8, 12.9], "PBEsol": [14.7, 12.6], "LDA": [14.3, 12.5]}, "reversed_state's_energy_meV_per_formula_unit": {"r²SCAN+rVV10": 6.3, "r²SCAN": 6.4, "PBEsol": 6.0, "LDA": 5.0}, "antipolar_shift_near_halfway_A": {"r²SCAN+rVV10": 0.0, "r²SCAN": 0.0, "PBEsol": 0.0, "LDA": 0.0}, "r²SCAN+rVV10": {"anions'_mean_travel_against_the_cations_A": 0.605, "effective_charge_of_an_anion_over_that_travel_e": -2.06, "images": {"charge_switched_uC_per_cm2": [0.0, 7.5, 15.2, 23.5, 33.0, 44.5, 59.6, 75.8, 88.1, 95.4, 103.5, 112.0, 121.1], "energy_meV_per_formula_unit": [0.0, 9.4, 31.9, 53.9, 63.1, 54.7, 43.9, 52.7, 61.4, 56.7, 40.8, 18.3, 6.3], "largest_force_left_eV_per_A": 0.07}}, "top": {"r²SCAN+rVV10": {"a_b_c_A": [5.144, 4.939, 5.133], "angles_deg": [89.8, 90.2, 90.0], "volume_per_cation_site_A3": 32.6, "by_element": {"Hf": {"coordination": 6.5, "bond_A": 2.111, "bader_charge_e": 2.73}, "Zr": {"coordination": 6.4, "bond_A": 2.127, "bader_charge_e": 2.62}, "O": {"coordination": 3.3, "bond_A": 2.119, "bader_charge_e": -1.36}}, "mean_anion_shifts_from_fluorite_A": {"tetragonal_along_a": 0.279, "polar_along_c": 0.13, "antipolar_along_c": 0.093}, "mean_stress_in_the_plane_GPa": -10.2}, "gap_eV": {"r²SCAN+rVV10": 1.67, "HSE06": 2.33}}}, "across the cation planes": {"motion": "The threefold oxygens go on through a plane of cations, by the Pbcm structure. That moves charge the opposite way to the other two routes.", "barrier_meV_per_formula_unit": {"r²SCAN+rVV10": 123.2, "r²SCAN": 135.3, "PBEsol": 123.5, "LDA": 120.9, "HSE06": 149.1}, "polarisation_uC_per_cm2": {"r²SCAN+rVV10": 65.3, "r²SCAN": 66.2, "PBEsol": 65.3, "LDA": 65.8}, "steepest_slope_as_a_field_there_and_back_MV_per_cm": {"r²SCAN+rVV10": [18.3, 18.2], "r²SCAN": [19.3, 19.3], "PBEsol": [19.1, 19.2], "LDA": [19.6, 19.9]}, "reversed_state's_energy_meV_per_formula_unit": {"r²SCAN+rVV10": 0.1, "r²SCAN": 0.0, "PBEsol": 0.0, "LDA": 0.1}, "r²SCAN+rVV10": {"anions'_mean_travel_against_the_cations_A": 0.683, "effective_charge_of_an_anion_over_that_travel_e": -1.97, "images": {"charge_switched_uC_per_cm2": [0.0, 7.3, 17.9, 33.0, 52.2, 66.7, 77.4, 96.4, 112.4, 123.3, 130.5], "energy_meV_per_formula_unit": [0.0, 7.6, 36.9, 91.2, 121.2, 114.6, 122.7, 94.4, 37.5, 7.6, 0.1], "largest_force_left_eV_per_A": 0.08}}, "top": {"r²SCAN+rVV10": {"a_b_c_A": [5.144, 4.939, 5.061], "volume_per_cation_site_A3": 32.14, "by_element": {"Hf": {"coordination": 6.3, "bond_A": 2.106, "bader_charge_e": 2.71}, "Zr": {"coordination": 6.2, "bond_A": 2.124, "bader_charge_e": 2.6}, "O": {"coordination": 3.2, "bond_A": 2.106, "bader_charge_e": -1.35}}, "mean_anion_shifts_from_fluorite_A": {"tetragonal_along_a": 0.394, "polar_along_c": 0.702, "antipolar_along_c": 0.694}, "mean_stress_in_the_plane_GPa": -6.2}, "gap_eV": {"r²SCAN+rVV10": 2.16, "HSE06": 2.81}}}}, "easiest_uniform_route": {"r²SCAN+rVV10": "by the tetragonal structure or with the layers changing roles (within 2 meV)", "r²SCAN": "by the tetragonal structure or with the layers changing roles (within 2 meV)", "PBEsol": "by the tetragonal structure or with the layers changing roles (within 2 meV)", "LDA": "by the tetragonal structure or with the layers changing roles (within 2 meV)", "HSE06": "by the tetragonal structure or with the layers changing roles (within 2 meV)"}, "lowest_free_path_found": {"search": "PET-MAD relaxed 14 paths, towards 3 reversed states. The one that was kept, by its r²SCAN+rVV10 top, began as the route across the cation planes, taken by single rows of oxygen. It has 7 high summits in PET-MAD, of which r²SCAN+rVV10 refined 1.", "barrier_meV_per_formula_unit": {"r²SCAN+rVV10": 32.1, "r²SCAN": 32.1, "LDA": 32.7, "HSE06": 35.1}, "PET-MAD": {"deepest_well_on_the_way_under_both_polar_states_meV_per_formula_unit": 44}, "r²SCAN+rVV10": {"barrier_eV_per_cell": 1.03, "barrier_over_the_lowest_uniform_one": 0.51, "rows_of_oxygen_at_the_top": {"under a fifth of the way": 0, "on their way": 4, "over four fifths of the way": 4}}, "top": {"r²SCAN+rVV10": {"a_b_c_A": [5.144, 4.939, 5.14], "angles_deg": [92.4, 89.9, 90.0], "volume_per_cation_site_A3": 32.62, "by_element": {"Hf": {"coordination": 6.7, "bond_A": 2.113, "bader_charge_e": 2.72}, "Zr": {"coordination": 6.4, "bond_A": 2.121, "bader_charge_e": 2.6}, "O": {"coordination": 3.3, "bond_A": 2.113, "bader_charge_e": -1.35}}, "mean_anion_shifts_from_fluorite_A": {"tetragonal_along_a": 0.324, "polar_along_c": 0.867, "antipolar_along_c": 0.868}, "mean_stress_in_the_plane_GPa": -9.4}, "gap_eV": {"r²SCAN+rVV10": 1.96, "HSE06": 2.59}}}, "changes": {"from": "Hf0.5Zr0.5O2 with uncompensated vacancies on 1.56% of the O sites, as a (001) film at 0% biaxial strain", "the barrier to uniform reversal by the tetragonal structure, in meV per formula unit": {"r²SCAN+rVV10": -0.2, "LDA": -5.6, "HSE06": -2.6, "methods_agree_on_the_sign": "too close to tell among these, but there is no value in r²SCAN and PBEsol", "note": "The other case's record lists a doubt on this."}, "the barrier to uniform reversal with the layers changing roles, in meV per formula unit": {"r²SCAN+rVV10": -0.3, "r²SCAN": 0.3, "PBEsol": -2.7, "LDA": -5.6, "HSE06": -2.7, "methods_agree_on_the_sign": "too close to tell"}, "the barrier to uniform reversal across the cation planes, in meV per formula unit": {"r²SCAN+rVV10": -16.7, "r²SCAN": -19.8, "PBEsol": -19.5, "LDA": -15.0, "HSE06": -25.6, "methods_agree_on_the_sign": "yes"}, "the barrier on the lowest free path found, in meV per formula unit": {"r²SCAN+rVV10": -3.7, "r²SCAN": -4.6, "LDA": -2.1, "HSE06": -4.3, "methods_agree_on_the_sign": "yes among these, but there is no value in PBEsol"}, "the polarisation that reverses by the tetragonal structure, in μC/cm²": {"r²SCAN+rVV10": 6.1, "r²SCAN": 6.6, "PBEsol": 5.8, "LDA": 5.1, "methods_agree_on_the_sign": "yes"}, "the polarisation that reverses across the cation planes, in μC/cm²": {"r²SCAN+rVV10": -1.1, "r²SCAN": -1.7, "PBEsol": -0.8, "LDA": 0.1, "methods_agree_on_the_sign": "too close to tell"}}, "r²SCAN+rVV10_structure_at_the_top_by_the_tetragonal_structure": {"cell_A": [[10.289, 0.0, 0.0], [0.0, 9.878, 0.0], [-0.029, 0.052, 10.266]], "fractional_positions": {"Hf": "0.0042 0.0019 0.0121; 0.0073 0.0037 0.5103; 0.9902 0.2443 0.7589; 0.0084 0.5052 0.5119; 0.9909 0.7447 0.2596; 0.2575 0.2454 0.5104; 0.2589 0.7452 0.5112; 0.4944 0.2477 0.2614; 0.4905 0.2466 0.7602; 0.5050 0.5033 0.0120; 0.5076 0.5037 0.5106; 0.4942 0.7463 0.2616; 0.7419 0.0020 0.7608; 0.7578 0.2463 0.0097; 0.7566 0.2456 0.5107; 0.7563 0.7465 0.0101", "Zr": "0.9920 0.2483 0.2616; 0.0067 0.5063 0.0063; 0.9976 0.7460 0.7673; 0.2434 0.0037 0.2638; 0.2411 0.0019 0.7615; 0.2542 0.2485 0.0131; 0.2438 0.5016 0.2616; 0.2447 0.5015 0.7620; 0.2548 0.7503 0.0169; 0.5065 0.0057 0.0123; 0.5071 0.0037 0.5113; 0.4907 0.7488 0.7635; 0.7446 0.0025 0.2618; 0.7430 0.5035 0.2611; 0.7435 0.5018 0.7611; 0.7588 0.7458 0.5128", "O": "0.1435 0.1304 0.1389; 0.1075 0.1357 0.3903; 0.1429 0.1367 0.6396; 0.1039 0.1318 0.8902; 0.0918 0.3858 0.1581; 0.1604 0.3911 0.4112; 0.0872 0.3900 0.6602; 0.1599 0.3969 0.9127; 0.1421 0.6301 0.1362; 0.1078 0.6375 0.3901; 0.1459 0.6386 0.6447; 0.0933 0.8837 0.1548; 0.1624 0.8919 0.4129; 0.0864 0.8927 0.6583; 0.1501 0.8746 0.8991; 0.3944 0.1180 0.1413; 0.3579 0.1163 0.3904; 0.3930 0.1143 0.6406; 0.3536 0.1203 0.8900; 0.3427 0.3629 0.1557; 0.4099 0.3613 0.4066; 0.3387 0.3582 0.6554; 0.4084 0.3668 0.9026; 0.3947 0.6169 0.1406; 0.3574 0.6151 0.3904; 0.3958 0.6149 0.6395; 0.3474 0.6213 0.8912; 0.3429 0.8622 0.1619; 0.4119 0.8584 0.4101; 0.3377 0.8599 0.6582; 0.4045 0.8675 0.9074; 0.6449 0.1366 0.1400; 0.6072 0.1351 0.3894; 0.6435 0.1350 0.6400; 0.6054 0.1360 0.8892; 0.5884 0.3913 0.1580; 0.6594 0.3885 0.4084; 0.5881 0.3890 0.6580; 0.6599 0.3905 0.9107; 0.6434 0.6366 0.1397; 0.6070 0.6338 0.3893; 0.6443 0.6337 0.6396; 0.6038 0.6340 0.8912; 0.5907 0.8901 0.1594; 0.6612 0.8892 0.4094; 0.5888 0.8900 0.6600; 0.6568 0.8879 0.9075; 0.8951 0.1141 0.1396; 0.8565 0.1165 0.3915; 0.8928 0.1125 0.6401; 0.8544 0.1136 0.8902; 0.8369 0.3577 0.1595; 0.9103 0.3621 0.4108; 0.8370 0.3564 0.6594; 0.9102 0.3586 0.9063; 0.8928 0.6148 0.1406; 0.8589 0.6162 0.3901; 0.8964 0.6132 0.6411; 0.8584 0.6163 0.8911; 0.8413 0.8607 0.1549; 0.9117 0.8635 0.4030; 0.8380 0.8593 0.6589; 0.9058 0.8618 0.9086"}}, "notes_on_the_results": {"doubts": ["In PBEsol no saddle was found near the free path's top, so it has no value there.", "In PET-MAD the free path passes through a structure 44 meV per formula unit below both polar states. The barrier that is given counts from the start, and the climb out of that structure is larger."]}, "run_times": ["tighter r²SCAN+rVV10 relaxations of the phases in our DFT code, 6 runs (95 atoms): 46 to 92 s each on 8 vCPUs (AMD EPYC, Intel Xeon).", "one route's r²SCAN+rVV10 relaxations and elastic bands in our DFT code, with starts and steps from PET-MAD, 3 runs (95 atoms): 1,261 to 1,617 s each on 8 vCPUs (AMD EPYC, Intel Xeon).", "a search for paths with PET-MAD, and its r²SCAN+rVV10 saddles in our DFT code, 2 runs (95 atoms): 1,327 to 2,354 s each on 16 vCPUs (AMD EPYC, Intel Xeon).", "r²SCAN+rVV10 single points in our DFT code, with a search for lower electronic states and Bader charges (95 atoms): 7,314 s on 8 vCPUs (Intel Xeon).", "the phases, bands and saddle relaxed again in r²SCAN, in our DFT code, with steps from PET-MAD (95 atoms): 4,037 s on 8 vCPUs (Intel Xeon).", "tighter r²SCAN relaxations of the phases in our DFT code (95 atoms): 1,074 s on 8 vCPUs (Intel Xeon).", "r²SCAN single points in our DFT code, with a search for lower electronic states (95 atoms): 886 s on 8 vCPUs (AMD EPYC).", "the phases, bands and saddle relaxed again in PBEsol, in our DFT code, with steps from PET-MAD (95 atoms): 1,918 s on 8 vCPUs (AMD EPYC).", "tighter PBEsol relaxations of the phases in our DFT code (95 atoms): 267 s on 8 vCPUs (AMD EPYC).", "PBEsol single points in our DFT code, with a search for lower electronic states (95 atoms): 429 s on 8 vCPUs (Intel Xeon).", "the phases, bands and saddle relaxed again in LDA, in our DFT code, with steps from PET-MAD (95 atoms): 1,842 s on 8 vCPUs (AMD EPYC).", "tighter LDA relaxations of the phases in our DFT code (95 atoms): 293 s on 8 vCPUs (Intel Xeon).", "LDA single points in our DFT code, with a search for lower electronic states (95 atoms): 646 s on 8 vCPUs (Intel Xeon).", "HSE06 single points in our DFT code, with a search for lower electronic states (95 atoms): 72 s on one H100.", "r²SCAN+rVV10 single points in our DFT code, with a search for lower electronic states and Berry phases (95 atoms): 3,142 s on 8 vCPUs (Intel Xeon).", "r²SCAN single points in our DFT code, with a search for lower electronic states and Berry phases (95 atoms): 1,890 s on 8 vCPUs (AMD EPYC).", "PBEsol single points in our DFT code, with a search for lower electronic states and Berry phases (95 atoms): 1,613 s on 8 vCPUs (Intel Xeon).", "LDA single points in our DFT code, with a search for lower electronic states and Berry phases (95 atoms): 535 s on 8 vCPUs (AMD EPYC)."]}